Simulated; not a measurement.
{"subject": "Diffusion of P along the Σ5 (210)[001] symmetric tilt boundary of Al (fcc)", "series": ["Solutes and the host's own atoms diffusing along the Σ5 (210)[001] symmetric tilt boundary of Al (fcc), in which the moving element changes", "Diffusion of P along grain boundaries of Al (fcc), in which the boundary changes", "Diffusion of P along the Σ5 (210)[001] symmetric tilt boundary of metals, in which the host changes"], "method": "Plane-wave PAW r²SCAN, at a cutoff of 300 eV, with no spin–orbit coupling, zero-point energy, tunnelling or entropy. The periodic cell has 160 sites and one defect, 8.9 Å from its images. Its size is fixed, as are the atoms at its second boundary, 14.8 Å away. The perfect crystal's cell has 108 sites, and meshes that are about as dense. A learned potential proposed the defect's forms and the hops between them, some of several atoms at once, within about 4.5 Å of the boundary. An optimiser of ours then relaxed on r²SCAN's forces the forms that might be lowest, and the forms and saddles of the lowest routes, aiming at 0.03 eV/Å, on 4 k-points and with a Gaussian smearing of 0.25 eV. Those runs had no spin. It passed by those of the host's hops that the potential, corrected by the case's DFT results, put about 0.3 eV or more under their route's top. For some lesser hop it found only a path that stays under the route's top, and no saddle. Hops in which atoms pass from site to site in a ring round the cell were left out. Each relaxed hop was traced from end to end, in steps that move no atom by more than about 1 Å, so a short one may have no points but its ends and its top. No frequencies were calculated. Each energy is a single point on 21 k-points, with a search for lower electronic states, extrapolated from a smearing of 0.15 eV. There the program solves a few k-points and interpolates to the rest, and the search's trials take a coarser mesh. The other methods are such single points on r²SCAN's deciding structures, on 21 k-points, scaled to their own volume of Al: PBEsol (300 eV, lengths × 1.0048) and RPBE (300 eV, lengths × 1.0177). Lengths, charges and moments are r²SCAN's. A route is a chain of hops that carries P on without end, at least partly along the named direction, and its migration barrier is its highest point over that defect's lowest form. A guest and its vacancy or extra atom travel together, within about half the cell's width, so routes on which they part are left out. Each activation energy counts from the lowest state in its own cell, so where the boundary binds the mover it can have a higher one than the crystal and still carry more. An activation energy adds the cost of forming that defect from the lowest state of P in the same cell, with the host's atoms taken from or given to the perfect crystal.", "known_errors": "In random cases without a gap, a second search, twice as hard and on another potential, changed the easiest direction's value by 0.03 eV on average (2% of the mean value), and by over 0.1 eV in 4 of 32, and the other direction's by 0.02 eV on average (1% of the mean value), and by over 0.1 eV in 3 of 32. In tests, mostly of metals' grain boundaries, a new search in a cell of about twice the area changed the easiest direction's value by 0.15 eV on average (8% of the mean value), and by over 0.1 eV in 7 of 12, and the other direction's by 0.13 eV on average (6% of the mean value), and by over 0.1 eV in 3 of 11. One ordered boundary or interface at 0 K isn't a real one, which is more disordered and has many routes.", "lab_check": "This sort missed its lab check, of activation energies in metals. Differences between guests in one metal were off by 0.41 eV, or 148% of their measured size. Differences between metals' self-diffusion were off by 0.50 eV, or 54% of their measured size. Most guests' measurements are of the triple product, which includes segregation, and were compared with the route's top over the guest in the perfect crystal. The median of three of our higher-energy boundaries stood for a polycrystal. Each was taken in its easiest direction, though a real polycrystal needs the harder ones too.", "clean_boundary": {"method": "r²SCAN", "crystal": "fcc", "sigma": 5, "disorientation_deg": 36.87, "energy_J_m2": 0.65, "excess_volume_A": 0.49, "work_of_separation_J_m2": 1.67, "roomiest_hole_radius_A": 2.34, "roomiest_hole_radius_in_the_bulk_A": 2.0, "repeat_in_coincidence_cells": 1, "found_by": "A search of 1,592 trials on interatomic potentials, ranked by the learned PET-MAD, varied the grains' slide, the boundary's number of atoms and its repeat, at the crystal's composition. r²SCAN relaxed the lowest candidates, and this is the lowest of those that ended soundly, or the simplest that ties with it."}, "in_the_perfect_crystal": [{"defect": "P on a site", "searched": {"PET-MAD": {"starts": 5, "forms": 1}, "r²SCAN": {"forms": 1}}, "forms": [{"form": "A", "P": {"neighbours_A": {"Al": [2.76, 2.77, 2.79, 2.79, 2.8, 2.81, 2.81, 2.83, 2.84, 2.84, 2.87, 2.87]}, "next_atom_beyond_those_A": 3.94, "Voronoi_volume_A3": 15.8, "from_the_nearest_Al_site_A": 0.06}, "over_the_lowest_form_eV": {"r²SCAN": 0.0}}], "lowest_form_over_the_lowest_state_of_P_here_eV": {"r²SCAN": 0.0, "PBEsol": 0.0, "RPBE": 0.0}}, {"defect": "P in place of Al, with one Al vacancy", "searched": {"PET-MAD": {"starts": 22, "forms": 9, "paths": 57}, "r²SCAN": {"forms": 1, "paths": 2, "further_tops_looked_at": 2}}, "forms": [{"form": "A", "P": {"neighbours_A": {"Al": [2.63, 2.63, 2.63, 2.64, 2.83, 2.84, 2.97, 2.97, 2.97, 2.98, 3.12]}, "next_atom_beyond_those_A": 3.78, "Voronoi_volume_A3": 17.3, "from_the_nearest_Al_site_A": 0.31}, "emptiest_Al_site_before_it_was_emptied": {"neighbours_A": {"Al": [2.82, 2.82, 2.82, 2.82, 2.82, 2.82, 2.82, 2.82, 2.82, 2.82, 2.82, 2.82]}, "next_atom_beyond_those_A": 3.99, "Voronoi_volume_A3": 15.9}, "nearest_atom_to_that_site_now_A": 2.52, "P_to_that_A": 2.52, "over_the_lowest_form_eV": {"r²SCAN": 0.0}}], "lowest_form_over_the_lowest_state_of_P_here_eV": {"r²SCAN": 0.54, "PBEsol": 0.62, "RPBE": 0.48}, "main_hops": [{"hop": 1, "between_forms": ["A", "A"], "atoms_that_move_A": [["P", 2.21]], "P_at_the_top": {"neighbours_A": {"Al": [2.43, 2.43, 2.54, 2.55, 2.83, 2.84]}, "next_atom_beyond_those_A": 3.37, "Voronoi_volume_A3": 19.1}, "top_over_its_two_ends_eV": {"r²SCAN": [0.23, 0.23]}, "top_over_the_lowest_form_eV": {"r²SCAN": 0.23}}, {"hop": 2, "between_forms": ["A", "A"], "atoms_that_move_A": [["Al", 2.69]], "Al_at_the_top": {"neighbours_A": {"P": [2.48], "Al": [2.59, 2.61, 2.69]}, "next_atom_beyond_those_A": 2.99, "Voronoi_volume_A3": 20.1}, "top_over_its_two_ends_eV": {"r²SCAN": [0.69, 0.69]}, "top_over_the_lowest_form_eV": {"r²SCAN": 0.69}}], "lowest_route_in_any_direction": {"hops_in_a_repeat": 4, "repeat_A": 2.83, "highest_hop": 2, "migration_barrier_eV": {"r²SCAN": 0.69, "PBEsol": 0.53, "RPBE": 0.53}}}, {"defect": "P as an interstitial, or on a site beside an interstitial Al atom", "searched": {"PET-MAD": {"starts": 46, "forms": 3, "paths": 93}, "r²SCAN": {"forms": 1, "paths": 10, "further_tops_looked_at": 21}}, "forms": [{"form": "A", "P": {"neighbours_A": {"Al": [2.22, 2.35, 2.36, 2.37, 2.38]}, "next_atom_beyond_those_A": 2.76, "Voronoi_volume_A3": 13.2, "from_the_nearest_Al_site_A": 1.33}, "host_atoms_well_off_their_sites": 1, "over_the_lowest_form_eV": {"r²SCAN": 0.0}}], "lowest_form_over_the_lowest_state_of_P_here_eV": {"r²SCAN": 1.78, "PBEsol": 1.51, "RPBE": 1.32}, "main_hops": [{"hop": 1, "between_forms": ["A", "A"], "atoms_that_move_A": [["P", 2.82], ["Al", 0.85], ["Al", 0.85]], "P_at_the_top": {"neighbours_A": {"Al": [2.22, 2.22, 2.23, 2.27]}, "next_atom_beyond_those_A": 3.18, "Voronoi_volume_A3": 14.5}, "top_over_its_two_ends_eV": {"r²SCAN": [0.26, 0.26]}, "top_over_the_lowest_form_eV": {"r²SCAN": 0.26}}], "lowest_route_in_any_direction": {"hops_in_a_repeat": 1, "repeat_A": 2.83, "highest_hop": 1, "migration_barrier_eV": {"r²SCAN": 0.26, "PBEsol": 0.24, "RPBE": 0.18}}}], "at_the_boundary": [{"defect": "P on a site", "searched": {"PET-MAD": {"starts": 21, "forms": 8}, "r²SCAN": {"forms": 3}}, "forms": [{"form": "A", "P": {"height_A": 0.77, "neighbours_A": {"Al": [2.33, 2.36, 2.44, 2.45]}, "next_atom_beyond_those_A": 3.01, "Voronoi_volume_A3": 18.2, "from_the_nearest_Al_site_A": 1.21}, "over_the_lowest_form_eV": {"r²SCAN": 0.0}}, {"form": "B", "P": {"height_A": 1.41, "neighbours_A": {"Al": [2.46, 2.57, 2.57, 2.57, 2.67, 2.68, 2.84, 2.98]}, "next_atom_beyond_those_A": 3.32, "Voronoi_volume_A3": 16.1, "from_the_nearest_Al_site_A": 0.23}, "over_the_lowest_form_eV": {"r²SCAN": 0.0}}], "lowest_form_over_the_lowest_state_of_P_here_eV": {"r²SCAN": 0.04, "PBEsol": 0.1, "RPBE": 0.06}}, {"defect": "P in place of Al, with one Al vacancy", "searched": {"PET-MAD": {"starts": 115, "forms": 144, "paths": 756}, "r²SCAN": {"forms": 27, "paths": 19, "further_tops_looked_at": 59}}, "forms": [{"form": "A", "P": {"height_A": 1.14, "neighbours_A": {"Al": [2.44, 2.45, 2.54, 2.54, 2.56, 2.68]}, "next_atom_beyond_those_A": 3.37, "Voronoi_volume_A3": 17.0, "from_the_nearest_Al_site_A": 1.2}, "emptiest_Al_site_before_it_was_emptied": {"height_A": 1.27, "neighbours_A": {"Al": [2.54, 2.73, 2.73, 2.73, 2.76, 2.78, 2.78, 2.94, 2.99, 2.99]}, "next_atom_beyond_those_A": 3.86, "Voronoi_volume_A3": 16.9}, "nearest_atom_to_that_site_now_A": 1.73, "P_to_that_A": 3.86, "host_atoms_well_off_their_sites": 1, "over_the_lowest_form_eV": {"r²SCAN": 0.0}}, {"form": "B", "P": {"height_A": 0.95, "neighbours_A": {"Al": [2.4, 2.48, 2.49, 2.59, 2.59]}, "next_atom_beyond_those_A": 3.19, "Voronoi_volume_A3": 19.4, "from_the_nearest_Al_site_A": 1.35}, "emptiest_Al_site_before_it_was_emptied": {"height_A": 1.97, "neighbours_A": {"Al": [2.76, 2.78, 2.78, 2.83, 2.83, 2.86, 2.87, 2.88, 2.88, 2.93, 2.93]}, "next_atom_beyond_those_A": 3.93, "Voronoi_volume_A3": 17.5}, "nearest_atom_to_that_site_now_A": 1.7, "P_to_that_A": 1.7, "over_the_lowest_form_eV": {"r²SCAN": 0.01}}, {"form": "C", "P": {"height_A": 1.37, "neighbours_A": {"Al": [2.43, 2.49, 2.55, 2.66, 2.67, 2.67, 2.77, 3.01]}, "next_atom_beyond_those_A": 3.21, "Voronoi_volume_A3": 15.7, "from_the_nearest_Al_site_A": 0.35}, "emptiest_Al_site_before_it_was_emptied": {"height_A": 1.27, "neighbours_A": {"Al": [2.54, 2.73, 2.73, 2.73, 2.76, 2.78, 2.78, 2.94, 2.99, 2.99]}, "next_atom_beyond_those_A": 3.86, "Voronoi_volume_A3": 16.9}, "nearest_atom_to_that_site_now_A": 2.06, "P_to_that_A": 5.29, "over_the_lowest_form_eV": {"r²SCAN": 0.29}}, {"form": "D", "P": {"height_A": 1.23, "neighbours_A": {"Al": [2.43, 2.43, 2.49, 2.64, 2.65, 2.72, 3.03]}, "next_atom_beyond_those_A": 3.4, "Voronoi_volume_A3": 16.8, "from_the_nearest_Al_site_A": 1.26}, "emptiest_Al_site_before_it_was_emptied": {"height_A": 1.27, "neighbours_A": {"Al": [2.54, 2.73, 2.73, 2.73, 2.76, 2.78, 2.78, 2.94, 2.99, 2.99]}, "next_atom_beyond_those_A": 3.86, "Voronoi_volume_A3": 16.9}, "nearest_atom_to_that_site_now_A": 1.75, "P_to_that_A": 4.09, "host_atoms_well_off_their_sites": 1, "over_the_lowest_form_eV": {"r²SCAN": 0.35}}, {"form": "E", "P": {"height_A": 0.39, "neighbours_A": {"Al": [2.44, 2.48, 2.49, 2.62, 2.91, 2.98, 3.05, 3.11]}, "next_atom_beyond_those_A": 3.52, "Voronoi_volume_A3": 19.0, "from_the_nearest_Al_site_A": 1.79}, "emptiest_Al_site_before_it_was_emptied": {"height_A": 1.27, "neighbours_A": {"Al": [2.54, 2.73, 2.73, 2.73, 2.76, 2.78, 2.78, 2.94, 2.99, 2.99]}, "next_atom_beyond_those_A": 3.86, "Voronoi_volume_A3": 16.9}, "nearest_atom_to_that_site_now_A": 2.14, "P_to_that_A": 2.14, "over_the_lowest_form_eV": {"r²SCAN": 0.44}}, {"form": "F", "P": {"height_A": 0.01, "neighbours_A": {"Al": [2.42, 2.42, 2.69, 2.7, 2.71, 2.72]}, "next_atom_beyond_those_A": 3.35, "Voronoi_volume_A3": 18.5, "from_the_nearest_Al_site_A": 0.81}, "emptiest_Al_site_before_it_was_emptied": {"height_A": 1.27, "neighbours_A": {"Al": [2.54, 2.73, 2.73, 2.73, 2.76, 2.78, 2.78, 2.94, 2.99, 2.99]}, "next_atom_beyond_those_A": 3.86, "Voronoi_volume_A3": 16.9}, "nearest_atom_to_that_site_now_A": 2.1, "P_to_that_A": 4.6, "over_the_lowest_form_eV": {"r²SCAN": 0.53}}, {"form": "G", "P": {"height_A": 0.7, "neighbours_A": {"Al": [2.43, 2.47, 2.66, 2.66, 2.72, 2.8]}, "next_atom_beyond_those_A": 3.39, "Voronoi_volume_A3": 18.8, "from_the_nearest_Al_site_A": 0.74}, "emptiest_Al_site_before_it_was_emptied": {"height_A": 1.27, "neighbours_A": {"Al": [2.54, 2.73, 2.73, 2.73, 2.76, 2.78, 2.78, 2.94, 2.99, 2.99]}, "next_atom_beyond_those_A": 3.86, "Voronoi_volume_A3": 16.9}, "nearest_atom_to_that_site_now_A": 2.07, "P_to_that_A": 2.52, "over_the_lowest_form_eV": {"r²SCAN": 0.54}}, {"form": "H", "P": {"height_A": 0.05, "neighbours_A": {"Al": [2.38, 2.47, 2.58, 2.68, 2.74, 2.81]}, "next_atom_beyond_those_A": 3.44, "Voronoi_volume_A3": 18.7, "from_the_nearest_Al_site_A": 0.93}, "emptiest_Al_site_before_it_was_emptied": {"height_A": 2.91, "neighbours_A": {"Al": [2.73, 2.73, 2.81, 2.82, 2.82, 2.83, 2.83, 2.84, 2.86, 2.86, 2.86, 3.05]}, "next_atom_beyond_those_A": 3.92, "Voronoi_volume_A3": 16.1}, "nearest_atom_to_that_site_now_A": 2.2, "P_to_that_A": 4.37, "over_the_lowest_form_eV": {"r²SCAN": 0.63}}], "lowest_form_over_the_lowest_state_of_P_here_eV": {"r²SCAN": 0.21, "PBEsol": 0.37, "RPBE": 0.23}, "main_hops": [{"hop": 1, "between_forms": ["one that isn't listed", "one that isn't listed"], "atoms_that_move_A": [["Al", 2.26], ["P", 1.23]], "P_at_the_top": {"height_A": 1.25, "neighbours_A": {"Al": [2.45, 2.46, 2.55, 2.57, 2.61]}, "next_atom_beyond_those_A": 3.16, "Voronoi_volume_A3": 18.3}, "top_over_the_lowest_form_eV": {"r²SCAN": 0.44}}, {"hop": 2, "between_forms": ["one that isn't listed", "one that isn't listed"], "atoms_that_move_A": [["Al", 2.64]], "Al_at_the_top": {"height_A": 1.37, "neighbours_A": {"Al": [2.6, 2.64, 2.66, 2.71, 2.71, 2.79, 3.04, 3.13, 3.26]}, "next_atom_beyond_those_A": 3.54, "Voronoi_volume_A3": 18.9}, "top_over_the_lowest_form_eV": {"r²SCAN": 0.46}}, {"hop": 3, "between_forms": ["one that isn't listed", "one that isn't listed"], "atoms_that_move_A": [["P", 2.51]], "P_at_the_top": {"height_A": 0.82, "neighbours_A": {"Al": [2.37, 2.37, 2.4, 2.41]}, "next_atom_beyond_those_A": 3.07, "Voronoi_volume_A3": 17.7}, "top_over_the_lowest_form_eV": {"r²SCAN": 0.5}}, {"hop": 4, "between_forms": ["E", "D"], "atoms_that_move_A": [["Al", 1.68], ["P", 1.12]], "P_at_the_top": {"height_A": 0.52, "neighbours_A": {"Al": [2.47, 2.55, 2.57, 2.68, 2.69, 2.86, 2.93, 3.11, 3.23]}, "next_atom_beyond_those_A": 3.59, "Voronoi_volume_A3": 17.9}, "top_over_its_two_ends_eV": {"r²SCAN": [0.09, 0.19]}, "top_over_the_lowest_form_eV": {"r²SCAN": 0.54}}, {"hop": 5, "between_forms": ["C", "G"], "atoms_that_move_A": [["Al", 3.13], ["P", 2.23]], "P_at_the_top": {"height_A": 0.47, "neighbours_A": {"Al": [2.5, 2.51, 2.51, 2.64, 2.71]}, "next_atom_beyond_those_A": 3.14, "Voronoi_volume_A3": 18.3}, "top_over_its_two_ends_eV": {"r²SCAN": [0.54, 0.29]}, "top_over_the_lowest_form_eV": {"r²SCAN": 0.83}}, {"hop": 6, "between_forms": ["F", "one that isn't listed"], "atoms_that_move_A": [["Al", 2.7]], "Al_at_the_top": {"height_A": 1.27, "neighbours_A": {"Al": [2.62, 2.65, 2.69, 2.72, 2.99, 3.04, 3.1]}, "next_atom_beyond_those_A": 3.32, "Voronoi_volume_A3": 21.0}, "top_over_the_lowest_form_eV": {"r²SCAN": 0.85}}, {"hop": 7, "between_forms": ["F", "H"], "atoms_that_move_A": [["Al", 2.31]], "Al_at_the_top": {"height_A": 2.02, "neighbours_A": {"Al": [2.58, 2.63, 2.64, 2.71, 2.74, 3.0, 3.04, 3.15]}, "next_atom_beyond_those_A": 3.5, "Voronoi_volume_A3": 19.2}, "top_over_its_two_ends_eV": {"r²SCAN": [0.41, 0.31]}, "top_over_the_lowest_form_eV": {"r²SCAN": 0.94}}], "lowest_route_along_[001]": {"hops_in_a_repeat": 14, "repeat_A": {"[001]": 3.99, "[1-20]": 0.0}, "highest_hop": 4, "migration_barrier_eV": {"r²SCAN": 0.54, "PBEsol": 0.49, "RPBE": 0.45}}, "lowest_route_along_[1-20]": {"hops_in_a_repeat": 14, "repeat_A": {"[001]": 2.0, "[1-20]": 4.47}, "highest_hop": 7, "migration_barrier_eV": {"r²SCAN": 0.94, "PBEsol": 0.85, "RPBE": 0.77}}}, {"defect": "P as an interstitial, or on a site beside an interstitial Al atom", "searched": {"PET-MAD": {"starts": 112, "forms": 40, "paths": 740}, "r²SCAN": {"forms": 7, "paths": 9, "further_tops_looked_at": 12}}, "forms": [{"form": "A", "P": {"height_A": 0.0, "neighbours_A": {"Al": [2.41, 2.42, 2.58, 2.58, 2.59, 2.59, 2.72, 2.86, 2.87]}, "next_atom_beyond_those_A": 3.39, "Voronoi_volume_A3": 14.1, "from_the_nearest_Al_site_A": 2.22}, "over_the_lowest_form_eV": {"r²SCAN": 0.0}}, {"form": "B", "P": {"height_A": 0.01, "neighbours_A": {"Al": [2.42, 2.42, 2.45, 2.45, 2.49, 2.52]}, "next_atom_beyond_those_A": 3.6, "Voronoi_volume_A3": 15.5, "from_the_nearest_Al_site_A": 1.95}, "over_the_lowest_form_eV": {"r²SCAN": 0.29}}, {"form": "C", "P": {"height_A": 1.07, "neighbours_A": {"Al": [2.47, 2.47, 2.52, 2.56, 2.56, 2.61]}, "next_atom_beyond_those_A": 3.11, "Voronoi_volume_A3": 16.2, "from_the_nearest_Al_site_A": 0.74}, "Al_atom_farthest_off_a_site": {"height_A": 0.26, "neighbours_A": {"Al": [2.51, 2.58, 2.65, 2.68, 2.72, 2.79, 2.9, 2.95, 3.11], "P": [2.61]}, "next_atom_beyond_those_A": 3.48, "Voronoi_volume_A3": 15.5, "from_the_nearest_Al_site_A": 2.05}, "P_to_that_A": 2.61, "host_atoms_well_off_their_sites": 1, "over_the_lowest_form_eV": {"r²SCAN": 0.34}}, {"form": "D", "P": {"height_A": 0.14, "neighbours_A": {"Al": [2.4, 2.42, 2.48, 2.52, 2.55, 2.56]}, "next_atom_beyond_those_A": 3.46, "Voronoi_volume_A3": 16.9, "from_the_nearest_Al_site_A": 1.84}, "Al_atom_farthest_off_a_site": {"height_A": 0.2, "neighbours_A": {"Al": [2.53, 2.61, 2.69, 2.71, 2.72, 2.72, 2.92, 3.05, 3.15], "P": [2.55]}, "next_atom_beyond_those_A": 3.41, "Voronoi_volume_A3": 16.5, "from_the_nearest_Al_site_A": 2.09}, "P_to_that_A": 2.55, "host_atoms_well_off_their_sites": 1, "over_the_lowest_form_eV": {"r²SCAN": 0.51}}], "lowest_form_over_the_lowest_state_of_P_here_eV": {"r²SCAN": 0.0, "PBEsol": 0.0, "RPBE": 0.0}, "main_hops": [{"hop": 1, "between_forms": ["A", "A"], "atoms_that_move_A": [["P", 3.99]], "P_at_the_top": {"height_A": 0.06, "neighbours_A": {"Al": [2.38, 2.39, 2.43, 2.71, 2.71, 2.82, 2.82]}, "next_atom_beyond_those_A": 3.38, "Voronoi_volume_A3": 16.5}, "top_over_its_two_ends_eV": {"r²SCAN": [0.23, 0.23]}, "top_over_the_lowest_form_eV": {"r²SCAN": 0.23}}, {"hop": 2, "between_forms": ["D", "C"], "atoms_that_move_A": [["P", 1.79]], "P_at_the_top": {"height_A": 0.59, "neighbours_A": {"Al": [2.36, 2.45, 2.5, 2.54, 2.57]}, "next_atom_beyond_those_A": 2.88, "Voronoi_volume_A3": 16.5}, "top_over_its_two_ends_eV": {"r²SCAN": [0.05, 0.23]}, "top_over_the_lowest_form_eV": {"r²SCAN": 0.57}}, {"hop": 3, "between_forms": ["B", "D"], "atoms_that_move_A": [["Al", 2.11]], "Al_at_the_top": {"height_A": 0.77, "neighbours_A": {"P": [2.47], "Al": [2.51, 2.6, 2.75, 2.77, 2.83, 3.04]}, "next_atom_beyond_those_A": 3.17, "Voronoi_volume_A3": 17.9}, "top_over_its_two_ends_eV": {"r²SCAN": [0.44, 0.22]}, "top_over_the_lowest_form_eV": {"r²SCAN": 0.73}}], "lowest_route_along_[001]": {"hops_in_a_repeat": 1, "repeat_A": {"[001]": 4.0, "[1-20]": 0.0}, "highest_hop": 1, "migration_barrier_eV": {"r²SCAN": 0.23, "PBEsol": 0.29, "RPBE": 0.2}}, "lowest_route_along_[1-20]": {"hops_in_a_repeat": 5, "repeat_A": {"[001]": 2.0, "[1-20]": 4.47}, "highest_hop": 3, "migration_barrier_eV": {"r²SCAN": 0.73, "PBEsol": 0.8, "RPBE": 0.62}}}], "result": {"in the perfect crystal": {"carried_in_r²SCAN_by": "P in place of Al, with one Al vacancy", "activation_energy_eV": {"r²SCAN": 1.23, "PBEsol": 1.15, "RPBE": 1.01}}, "along [001]": {"carried_in_r²SCAN_by": "P as an interstitial, or on a site beside an interstitial Al atom", "activation_energy_eV": {"r²SCAN": 0.23, "PBEsol": 0.29, "RPBE": 0.2}}, "along [1-20]": {"carried_in_r²SCAN_by": "P as an interstitial, or on a site beside an interstitial Al atom", "activation_energy_eV": {"r²SCAN": 0.73, "PBEsol": 0.8, "RPBE": 0.62}}, "segregation_energy_eV_negative_if_bound": {"r²SCAN": -0.74, "PBEsol": -0.65, "RPBE": -0.62}, "easiest_top_over_the_lowest_state_in_the_perfect_crystal_eV": {"r²SCAN": -0.51, "PBEsol": -0.37, "RPBE": -0.43}, "easiest_direction_less_the_perfect_crystal_eV": {"r²SCAN": -1.0, "PBEsol": -0.86, "RPBE": -0.81}, "agreement": "The methods agree on the sign. In r²SCAN, PBEsol and RPBE the activation energy is lower along the boundary. They span 0.19 eV, or 19% of the largest.", "with_the_segregation_energy_counted": {"about": "That difference plus the segregation energy is the change in the activation energy of the flux of P, while it's dilute and in equilibrium with the perfect crystal. A strongly bound one soon fills its sites, and then gains less.", "easiest_direction_less_the_perfect_crystal_eV": {"r²SCAN": -1.74, "PBEsol": -1.52, "RPBE": -1.44}, "agreement": "The methods agree on the sign. In r²SCAN, PBEsol and RPBE that flux has a lower activation energy along the boundary. They span 0.30 eV, or 17% of the largest."}, "log10_rates": {"about": "The common logarithm of (kT/h) exp(−E/kT), per second, with that activation energy as E. The prefactor is assumed, and entropies and correlation are left out, so it may be off by a few powers of ten.", "at_100_C": {"easiest direction": {"r²SCAN": 9.8, "PBEsol": 9.0, "RPBE": 10.2, "spread": 1.2}, "perfect crystal": {"r²SCAN": -3.7, "PBEsol": -2.6, "RPBE": -0.8, "spread": 2.9}}, "at_400_C": {"easiest direction": {"r²SCAN": 11.4, "PBEsol": 11.0, "RPBE": 11.6, "spread": 0.6}, "perfect crystal": {"r²SCAN": 3.9, "PBEsol": 4.5, "RPBE": 5.6, "spread": 1.7}}}}, "structures": {"of": "P as an interstitial, or on a site beside an interstitial Al atom, at the boundary, relaxed in r²SCAN", "cell_A": [[9.9866, 4.4662, 0.0], [0.0, 8.9323, 0.0], [0.0, 0.0, 29.5646]], "boundary_at_z_A": 14.78, "symbols": "Al Al Al Al Al Al Al Al Al Al Al Al Al Al Al Al Al Al Al Al Al Al Al Al Al Al Al Al Al Al Al Al Al Al Al Al Al Al Al Al Al Al Al Al Al Al Al Al Al Al Al Al Al Al Al Al Al Al Al Al Al Al Al Al Al Al Al Al Al Al Al Al Al Al Al Al Al Al Al Al Al Al Al Al Al Al Al Al Al Al Al Al Al Al Al Al Al Al Al Al Al Al Al Al Al Al Al Al Al Al Al Al Al Al Al Al Al Al Al Al Al Al Al Al Al Al Al Al Al Al Al Al Al Al Al Al Al Al Al Al Al Al Al Al Al Al Al Al Al Al Al Al Al Al Al Al Al Al Al Al P", "lowest_form_A": [[2.0, 0.94, 0.0], [2.0, 3.58, 1.27], [0.0, 1.78, 1.97], [0.0, 1.78, 27.6], [2.0, 3.58, 28.3], [4.0, 5.4, 0.0], [4.0, 8.05, 1.27], [2.0, 6.25, 1.97], [2.0, 6.25, 27.6], [4.0, 8.05, 28.3], [7.99, 5.4, 0.0], [7.99, 8.05, 1.27], [5.99, 6.25, 1.97], [5.99, 6.25, 27.6], [7.99, 8.05, 28.3], [5.99, 9.87, 0.0], [5.99, 12.52, 1.27], [4.0, 10.72, 1.97], [4.0, 10.72, 27.6], [5.99, 12.52, 28.3], [9.99, 9.87, 0.0], [9.99, 12.52, 1.27], [7.99, 10.72, 1.97], [7.99, 10.72, 27.6], [9.99, 12.52, 28.3], [2.0, 0.02, 2.9], [2.0, 2.67, 3.84], [-0.01, 0.89, 4.69], [0.0, 3.58, 5.58], [2.0, 1.77, 6.48], [0.0, -0.01, 7.37], [0.01, 2.67, 8.27], [2.0, 0.87, 9.16], [2.01, 3.54, 10.06], [0.01, 1.77, 10.92], [0.03, 4.41, 11.84], [2.01, 2.68, 12.8], [0.03, 0.89, 13.51], [0.01, 3.53, 14.79], [0.02, 0.91, 16.07], [2.0, 2.7, 16.79], [0.03, 4.43, 17.75], [0.0, 1.79, 18.66], [2.01, 3.56, 19.52], [2.0, 0.88, 20.42], [0.0, 2.68, 21.3], [0.0, 0.0, 22.2], [2.0, 1.78, 23.09], [-0.0, 3.58, 23.99], [-0.0, 0.9, 24.88], [2.0, 2.66, 25.73], [2.0, 0.02, 26.67], [3.99, 4.48, 2.9], [3.99, 7.13, 3.84], [2.0, 5.36, 4.69], [2.0, 8.04, 5.59], [4.0, 6.24, 6.48], [2.0, 4.45, 7.38], [2.0, 7.13, 8.26], [4.0, 5.34, 9.16], [4.0, 8.01, 10.07], [2.0, 6.24, 10.91], [1.98, 8.88, 11.83], [4.01, 7.12, 12.82], [1.99, 5.36, 13.51], [2.01, 8.0, 14.79], [1.98, 5.37, 16.07], [4.01, 7.14, 16.76], [1.98, 8.9, 17.75], [2.0, 6.26, 18.66], [4.0, 8.03, 19.51], [4.0, 5.36, 20.41], [2.0, 7.15, 21.3], [2.0, 4.46, 22.19], [3.99, 6.25, 23.08], [2.0, 8.05, 23.98], [2.0, 5.36, 24.88], [4.0, 7.13, 25.73], [4.0, 4.48, 26.67], [7.99, 4.48, 2.9], [7.99, 7.13, 3.84], [5.99, 5.36, 4.68], [5.99, 8.04, 5.59], [7.99, 6.24, 6.48], [5.99, 4.46, 7.36], [5.99, 7.13, 8.27], [8.0, 5.34, 9.16], [8.0, 8.01, 10.07], [6.0, 6.23, 10.93], [6.0, 8.87, 11.85], [7.98, 7.12, 12.82], [6.0, 5.28, 13.5], [6.0, 7.86, 14.78], [6.0, 5.3, 16.07], [7.99, 7.14, 16.76], [6.0, 8.9, 17.73], [6.0, 6.25, 18.65], [8.0, 8.03, 19.5], [8.0, 5.36, 20.41], [6.0, 7.14, 21.3], [6.0, 4.46, 22.21], [7.99, 6.25, 23.09], [5.99, 8.04, 23.98], [5.99, 5.36, 24.88], [7.99, 7.13, 25.73], [7.99, 4.48, 26.67], [5.99, 8.96, 2.9], [5.99, 11.6, 3.84], [4.0, 9.83, 4.69], [3.99, 12.51, 5.58], [5.99, 10.71, 6.48], [4.0, 8.92, 7.38], [3.99, 11.6, 8.26], [6.0, 9.8, 9.16], [6.0, 12.49, 10.0], [3.99, 10.7, 10.92], [3.98, 13.36, 11.86], [6.0, 11.62, 12.61], [3.92, 9.77, 13.49], [3.91, 12.54, 14.79], [3.91, 9.8, 16.09], [6.0, 11.64, 16.96], [3.98, 13.38, 17.72], [3.99, 10.73, 18.66], [6.0, 12.51, 19.57], [6.0, 9.81, 20.41], [3.99, 11.61, 21.31], [4.0, 8.93, 22.19], [5.99, 10.71, 23.09], [3.99, 12.51, 23.98], [4.0, 9.83, 24.88], [5.99, 11.6, 25.73], [5.99, 8.95, 26.67], [9.99, 8.96, 2.9], [9.98, 11.6, 3.83], [7.98, 9.83, 4.69], [7.99, 12.5, 5.59], [9.99, 10.7, 6.48], [7.99, 8.92, 7.38], [8.0, 11.59, 8.26], [10.0, 9.8, 9.16], [9.99, 12.47, 10.06], [8.0, 10.7, 10.92], [8.01, 13.36, 11.86], [9.99, 11.6, 12.79], [8.08, 9.77, 13.49], [8.1, 12.53, 14.79], [8.09, 9.79, 16.09], [9.99, 11.63, 16.79], [8.01, 13.38, 17.72], [8.0, 10.72, 18.66], [9.98, 12.49, 19.52], [9.99, 9.81, 20.42], [8.0, 11.61, 21.31], [7.99, 8.93, 22.19], [9.99, 10.71, 23.09], [7.98, 12.51, 23.98], [7.99, 9.83, 24.88], [9.99, 11.6, 25.73], [9.98, 8.95, 26.67], [6.0, 10.58, 14.79]], "top_of_the_easiest_route_A": [[2.0, 0.94, 0.0], [2.0, 3.58, 1.27], [0.0, 1.78, 1.97], [0.0, 1.78, 27.6], [2.0, 3.58, 28.3], [4.0, 5.4, 0.0], [4.0, 8.05, 1.27], [2.0, 6.25, 1.97], [2.0, 6.25, 27.6], [4.0, 8.05, 28.3], [7.99, 5.4, 0.0], [7.99, 8.05, 1.27], [5.99, 6.25, 1.97], [5.99, 6.25, 27.6], [7.99, 8.05, 28.3], [5.99, 9.87, 0.0], [5.99, 12.52, 1.27], [4.0, 10.72, 1.97], [4.0, 10.72, 27.6], [5.99, 12.52, 28.3], [9.99, 9.87, 0.0], [9.99, 12.52, 1.27], [7.99, 10.72, 1.97], [7.99, 10.72, 27.6], [9.99, 12.52, 28.3], [2.0, 0.02, 2.9], [2.0, 2.66, 3.84], [-0.0, 0.89, 4.69], [-0.0, 3.57, 5.58], [2.0, 1.77, 6.48], [0.0, -0.03, 7.38], [-0.0, 2.65, 8.26], [2.01, 0.86, 9.14], [2.0, 3.52, 10.03], [0.01, 1.76, 10.9], [0.03, 4.4, 11.85], [2.05, 2.69, 12.76], [0.23, 0.9, 13.48], [0.06, 3.5, 14.78], [0.23, 0.92, 16.1], [2.06, 2.72, 16.82], [0.03, 4.44, 17.72], [0.01, 1.79, 18.67], [1.99, 3.56, 19.55], [2.01, 0.88, 20.43], [-0.0, 2.68, 21.31], [0.0, -0.01, 22.2], [2.0, 1.78, 23.1], [-0.0, 3.58, 23.99], [-0.0, 0.89, 24.88], [2.0, 2.66, 25.73], [2.0, 0.02, 26.67], [4.0, 4.49, 2.89], [3.99, 7.13, 3.84], [2.0, 5.36, 4.69], [2.0, 8.04, 5.58], [4.0, 6.23, 6.47], [2.0, 4.44, 7.37], [2.0, 7.12, 8.26], [3.99, 5.32, 9.14], [4.01, 8.0, 10.03], [1.99, 6.23, 10.91], [2.04, 8.88, 11.79], [3.96, 7.15, 12.76], [2.02, 5.33, 13.51], [2.04, 7.94, 14.78], [2.01, 5.36, 16.07], [3.96, 7.18, 16.82], [2.04, 8.91, 17.8], [1.99, 6.26, 18.66], [4.01, 8.02, 19.55], [4.0, 5.35, 20.43], [2.0, 7.14, 21.31], [2.0, 4.46, 22.2], [4.0, 6.25, 23.1], [2.0, 8.04, 23.99], [1.99, 5.36, 24.88], [4.0, 7.13, 25.73], [3.99, 4.48, 26.67], [7.99, 4.48, 2.9], [7.99, 7.13, 3.84], [5.99, 5.35, 4.69], [6.0, 8.03, 5.58], [7.99, 6.23, 6.48], [6.0, 4.44, 7.38], [6.0, 7.12, 8.26], [8.0, 5.31, 9.16], [8.0, 8.0, 10.06], [5.99, 6.23, 10.9], [5.98, 8.87, 11.85], [8.0, 6.99, 12.77], [5.79, 5.36, 13.47], [5.96, 7.97, 14.79], [5.78, 5.39, 16.1], [8.0, 7.04, 16.8], [5.99, 8.91, 17.72], [6.0, 6.26, 18.67], [8.0, 8.04, 19.51], [8.0, 5.34, 20.41], [6.0, 7.14, 21.31], [6.0, 4.46, 22.19], [7.99, 6.24, 23.09], [6.0, 8.04, 23.98], [6.0, 5.36, 24.88], [7.99, 7.13, 25.73], [7.99, 4.48, 26.67], [5.99, 8.95, 2.9], [5.99, 11.59, 3.84], [4.0, 9.82, 4.69], [4.0, 12.5, 5.58], [6.0, 10.7, 6.48], [4.0, 8.91, 7.36], [4.0, 11.58, 8.26], [6.01, 9.79, 9.16], [6.01, 12.47, 10.06], [4.02, 10.69, 10.9], [3.97, 13.34, 11.79], [6.04, 11.58, 12.85], [4.0, 9.8, 13.51], [3.98, 12.41, 14.78], [3.99, 9.82, 16.07], [6.03, 11.61, 16.74], [3.97, 13.38, 17.8], [4.02, 10.73, 18.67], [6.01, 12.49, 19.51], [6.01, 9.81, 20.4], [4.01, 11.61, 21.31], [4.0, 8.93, 22.21], [6.0, 10.71, 23.09], [3.99, 12.51, 23.99], [4.0, 9.83, 24.88], [6.0, 11.6, 25.73], [5.99, 8.95, 26.67], [9.98, 8.95, 2.9], [9.98, 11.6, 3.84], [7.99, 9.82, 4.69], [7.99, 12.5, 5.59], [9.99, 10.7, 6.48], [7.99, 8.91, 7.38], [8.0, 11.58, 8.28], [9.99, 9.79, 9.16], [9.99, 12.46, 10.07], [8.0, 10.68, 10.95], [7.99, 13.35, 11.87], [9.96, 11.58, 12.84], [8.01, 9.52, 13.46], [8.0, 13.97, 14.81], [8.01, 9.6, 16.1], [9.98, 11.62, 16.74], [8.0, 13.39, 17.7], [8.0, 10.72, 18.61], [9.99, 12.5, 19.51], [9.99, 9.82, 20.41], [8.0, 11.61, 21.29], [7.99, 8.93, 22.19], [9.99, 10.71, 23.09], [7.99, 12.5, 23.98], [7.99, 9.83, 24.88], [9.99, 11.6, 25.73], [9.99, 8.95, 26.67], [8.01, 11.54, 14.72]]}, "run_times": ["search for forms and paths on the learned potential PET-MAD, 43 runs (107 to 161 atoms): 1 to 2,471 s each on 8 vCPUs (AMD EPYC 9755).", "search for forms and paths on the learned potential PET-MAD, 2 runs (159 to 161 atoms): 11,597 to 20,129 s each on 16 vCPUs (AMD EPYC 9755, AMD EPYC 9845).", "force constants on the learned potential PET-MAD, from which DFT's optimiser starts, 28 runs (159 to 161 atoms): 71 to 371 s each on 8 vCPUs (AMD EPYC 9755).", "r²SCAN relaxations of forms, paths and saddles in the DFT code, 39 runs (159 to 161 atoms): 8 to 178 s each on one H100.", "r²SCAN single point, with a search for lower electronic states, in the DFT code, 30 runs (107 to 161 atoms): 12 to 23 s each on one H100.", "PBEsol stresses of the perfect crystal, for its lattice, in the DFT code (1 atoms): 4 s on 16 vCPUs (AMD EPYC).", "PBEsol single point, with a search for lower electronic states, in the DFT code, 15 runs (107 to 161 atoms): 11 to 18 s each on one H100.", "RPBE stresses of the perfect crystal, for its lattice, in the DFT code (1 atoms): 4 s on 16 vCPUs (AMD EPYC).", "RPBE single point, with a search for lower electronic states, in the DFT code, 15 runs (107 to 161 atoms): 11 to 17 s each on one H100.", "r²SCAN single point, with a search for lower electronic states, in the DFT code (160 atoms): 15 s on one H200.", "PBEsol single point, with a search for lower electronic states, in the DFT code (160 atoms): 111 s on 16 vCPUs (AMD EPYC).", "RPBE single point, with a search for lower electronic states, in the DFT code (160 atoms): 113 s on 16 vCPUs (AMD EPYC).", "r²SCAN relaxations of forms, paths and saddles in the DFT code, 16 runs (107 to 109 atoms): 35 to 1,462 s each on 8 vCPUs (AMD EPYC 9755).", "r²SCAN single point, with a search for lower electronic states, in the DFT code (108 atoms): 95 s on 8 vCPUs (AMD EPYC).", "PBEsol single point, with a search for lower electronic states, in the DFT code (108 atoms): 39 s on 8 vCPUs (AMD EPYC).", "RPBE single point, with a search for lower electronic states, in the DFT code (108 atoms): 50 s on 8 vCPUs (AMD EPYC)."]}